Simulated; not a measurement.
{"formula": "Pr3Tl", "space_group": "Pm-3m", "property": "magnetic ground state among collinear orders", "method": {"name": "r²SCAN", "program": "our DFT code", "known_error": "On metals with no moment on V to Ni or in an f shell in our tests, it told rightly whether a magnet has a net moment or is an antiferromagnet in 4 of 7, gave moments to 7 of 18 that have no magnetic order, and made weak magnets' moments several times too large. Its competing phases and elements may have used one too. Put on one zero, their energies agreed within 0.13 meV per atom in nine of ten, but about one magnetic run in fifty ended in another state."}, "notes": ["The moments are spins alone, and a site's is that within a sphere whose radius is about 0.4 of its atom's shortest bond.", "The values with spin–orbit coupling rest on a further run, with no atom moved and the spins started along c. All the others leave it out. That run, and the one without it on the same k-points, are VASP's in r²SCAN, since our DFT code can't add it with our PAW files that hold 4f electrons in the core. VASP's hold them there too.", "The polarisation is averaged over about 0.1 eV.", "Pr is calculated as trivalent, with its 4f electrons held in the core, so their moment and levels are left out. Its PAW file is pslibrary's, regenerated with an added f projector that was set by agreement with VASP.", "The ground state's values with spin–orbit coupling are our DFT code's without it, plus the changes that VASP finds in r²SCAN, since our DFT code can't add it with our PAW files that hold 4f electrons in the core."], "caution": "Some of these results are doubtful; see the notes after them.", "structure": {"cell": {"a": 5.028}, "sites": [["Pr", "3c", 0, 0.5, 0.5], ["Tl", "1a", 0, 0, 0]], "relaxed_in": "r²SCAN", "starting_structure": "a measured one from the Crystallography Open Database"}, "values": {"magnetic_order_without_4f_moments": "ferromagnetic", "kind_of_order_is_decided_in_this_method": false, "net_moment_without_4f_moments_μB_per_formula_unit": 1.11, "magnetisation_without_4f_moments_T": 0.1, "site_moments_without_4f_moments_μB": {"Pr": 0.25}, "spin_polarisation_at_fermi_level_percent_without_4f_moments": 1, "with_spin_orbit": {"sizes_of_spin_moments_without_4f_moments_μB": {"Pr": 0.26}, "net_spin_moment_without_4f_moments_μB_per_formula_unit": 1.19}, "without_it_on_the_same_k_points": {"sizes_of_spin_moments_without_4f_moments_μB": {"Pr": 0.26}, "net_spin_moment_without_4f_moments_μB_per_formula_unit": 1.2}, "list_of_orders": [{"order": "parallel spins", "energy_meV_per_magnetic_atom": 0}, {"order": "spins opposed in 1/3 of the Pr–Pr pairs at 5.03 Å (0.2 μB on only 1/3 of the Pr)", "energy_meV_per_magnetic_atom": 0.2}, {"order": "no moments", "energy_meV_per_magnetic_atom": 2.5}]}, "measured": ["The measured magnetic order is ferromagnetic, at low temperature (quoted by Fanelli et al., Physica B: Condensed Matter, 2008). The calculation holds the 4f electrons of Pr in the core, and so leaves out their moments.", "A real order can be non-collinear, or repeat over a longer distance than any of the few arrangements that are calculated."], "ground_state": {"method": "r²SCAN", "program": "our DFT code", "energy_above_hull_meV_per_atom": 7}, "notes_on_the_results": {"notes": ["By their coarse meshes of k-points, the list's energies can be several meV off.", "Its only moments lie outside the 4f shells of Pr. The real crystal's order would be set by the 4f moments, which are left out.", "Its volume ends 6% larger than in the measured structure from which it began, which is beyond the usual error.", "Only estimates put some other structures of this formula higher, so one may still be lower. They rest partly on a stored DFT result in VASP's r²SCAN, shifted by a fit to the scale of our DFT code's r²SCAN, and partly on a structure that a learned potential relaxed, and DFT didn't.", "The magnetic order is undecided, since the lowest states are too close to rank with confidence. One of them has opposed spins and no net moment, and the values are for another. DFT often gives a metal weak moments, outside its 4f shells, that the real one lacks, so this one's may not be real.", "This is the lowest state found from six collinear starts. The list's distances and energies, per Pr, are from rougher runs with fewer k-points, on the structure relaxed from parallel spins. With the full k-points, and relaxed only where that promised a gain, the best other state lies 2.3 meV per Pr higher."]}}